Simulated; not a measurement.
{"formula": "Ba2V2Te2O11", "space_group": "P2_1/m", "property": "relaxed structure and ground state", "method": {"name": "vdW-DF3-opt2", "program": "VASP 6.6.1", "in_general": "The crystal is relaxed with density functional theory in VASP, a plane-wave PAW code, using vdW-DF3-opt2, a nonlocal van der Waals functional, with spin. DFT starts from a learned potential's guess (PET-MAD or PET-OMat) where that lies near the starting structure, and from the starting structure too where the guess goes far. A few collinear magnetic orders are tried wherever a moment survives, and the relaxation keeps the starting symmetry unless such an order lowers it. All this is at 0 K, for perfectly ordered crystals, without zero-point energy, spin–orbit coupling or a Hubbard U. VASP gives the energies, forces and stresses, and our own optimiser moves the atoms and the cell, with the stress corrected for the finite cutoff."}, "values": {"volume_Å3_per_atom": 16.03, "density_g_per_cm3": 4.92, "formation_energy_eV_per_atom": -2.343, "band_gap_eV": 3.17, "least_direct_gap_eV": 3.17, "magnetic_order": "none"}, "structure": {"cell": {"a": 7.46, "b": 7.664, "c": 9.552, "beta": 93.57}, "sites": [["Ba", "2e", 0.1266, 0.25, 0.3585], ["Ba", "2e", 0.869, 0.25, 0.9272], ["V", "2e", 0.3907, 0.25, 0.0781], ["V", "2e", 0.6813, 0.25, 0.5169], ["Te", "4f", 0.2932, 0.0335, 0.738], ["O", "2e", 0.1939, 0.25, 0.6462], ["O", "2e", 0.347, 0.25, 0.8908], ["O", "2e", 0.4823, 0.25, 0.4297], ["O", "2e", 0.6197, 0.25, 0.1247], ["O", "2e", 0.6618, 0.25, 0.6887], ["O", "4f", 0.0809, 0.52, 0.8215], ["O", "4f", 0.1948, 0.5669, 0.5444], ["O", "4f", 0.2961, 0.0731, 0.1445]], "relaxed_in": "vdW-DF3-opt2", "starting_structure": "a measured one from the Crystallography Open Database", "before_relaxation": {"space_group": "P2_1/m", "cell": {"a": 7.508, "b": 7.669, "c": 9.571, "beta": 93.57}, "sites": [["Ba", "2e", 0.128, 0.25, 0.3601], ["Ba", "2e", 0.8707, 0.25, 0.9299], ["V", "2e", 0.3898, 0.25, 0.077], ["V", "2e", 0.6846, 0.25, 0.5144], ["Te", "4f", 0.2884, 0.0362, 0.739], ["O", "2e", 0.1929, 0.25, 0.6481], ["O", "2e", 0.3382, 0.25, 0.8904], ["O", "2e", 0.4839, 0.25, 0.437], ["O", "2e", 0.6163, 0.25, 0.1204], ["O", "2e", 0.6766, 0.25, 0.6842], ["O", "4f", 0.0812, 0.5203, 0.8214], ["O", "4f", 0.1947, 0.5665, 0.5503], ["O", "4f", 0.2966, 0.0747, 0.1442]]}}, "measured": ["Measured at an unlisted temperature: a = 7.508 Å, b = 7.669 Å, c = 9.571 Å and β = 93.57° (Zhang et al., Inorganic Chemistry, 2010; COD 4317374). The relaxed volume is 0.9% smaller. In the measured cell, the relaxed fractional coordinates put every atom within 0.13 Å of its measured place."], "notes_on_the_results": {"notes": ["Relaxed Ba₂V₂Te₂O₁₁: space group P2_1/m, 34 atoms in the primitive cell, 16.03 Å³ per atom, 4.92 g/cm³", "Neighbours: Ba1 has 10 O at 2.70 to 3.03 Å. Ba2 has 8 O at 2.67 to 2.98 Å [1 more O at 3.60 Å]. V1 and V2 have 4 O at 1.66 to 1.80 Å [VO₄ tetrahedron, angles 103 to 114°]. Te has 4 O at 1.86 to 2.23 Å. O1 has 2 Te at 2.00 Å (112° apart) and 1 Ba at 2.76 Å. O2 has 1 V at 1.80 Å and 2 Te at 2.23 Å. O3, O4 and O5 have 1 V at 1.66 to 1.74 Å and 1 Ba at 2.67 to 2.73 Å. O6 has 1 Te at 1.86 Å and 3 Ba (1 at 2.83, 1 at 2.85 and 1 at 2.98 Å). O7 has 1 V at 1.80 Å, 1 Te at 2.09 Å (V–O–Te 115°) and 2 Ba at 2.98 and 3.03 Å. O8 has 1 V at 1.67 Å and 2 Ba at 2.82 and 2.83 Å. The shortest Ba–V distance is 3.42 Å.", "Formation energy: −2.343 eV per atom, from bcc Ba (space group Im-3m), bcc V (space group Im-3m), trigonal Te (space group P3_121) and O₂ molecules.", "Magnetism: no moments survive from a start with parallel spins.", "Band gap (vdW-DF3-opt2): 3.17 eV, direct, at the zone-boundary point k = (0.5, 0, −0.5). The valence bands are as high at the zone-boundary point k = (0.5, 0, 0), to within 0.01 eV. Here k is in the reciprocal axes of the conventional cell."]}, "run_times": {"this_calculation": ["The learned potential PET-OMat, first guess at the structure, which DFT may not use (34 atoms): 14 s on 4 vCPUs (Intel Xeon).", "VASP, vdW-DF3-opt2 single point, 2 runs (34 atoms): 6.0 min (12 k-points, spin-polarised, light settings) and 10 min (40 k-points) on 32 vCPUs.", "The learned potential PET-OMat, finite-difference Hessian to precondition DFT's relaxation (34 atoms): 17 s on 4 vCPUs (AMD EPYC).", "VASP, vdW-DF3-opt2 relaxation (34 atoms, 12 k-points, 6 steps): 11 min on 32 vCPUs (AMD EPYC).", "VASP, vdW-DF3-opt2 single point with band energies (34 atoms, 3×3×3 k-mesh, bands at 76 k-points): 22 min on 32 vCPUs (AMD EPYC).", "Together these used 26 vCPU-hours."]}}